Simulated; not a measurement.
{"material": "amorphous SiO₂/largely crystalline HfO₂ with an oxide layer of Ce", "family": "dipole layers between amorphous silica and largely crystalline hafnia", "design": {"dopant": "Ce", "codopant": null, "share": 50}, "added_cations_1e14_per_cm2": {"Ce": 7.26}, "method": "Learned potentials made this structure. NEP89 quenched the two films, and PET-MAD relaxed them, and then, with every mass set to 25 u, melted the middle of the stack at 5000 K, held it at 3200 K for 4.5 ps, cooled it to 1400 K in 9 ps and then to 100 K, and relaxed it. r²SCAN at 500 eV (PAW, Γ point, dipole correction) then relaxed it for up to 12 steps, towards 0.12 eV/Å. Atoms tagged 0 stayed where the potentials put them, and those tagged 2 moved as one body. The undoped stacks' and crystalline oxides' values were calculated beforehand in the DFT code, with the same PAW files. A threshold shift is the vacuum step of a blank, which is the same stack with a layer of HfO₂, less this stack's.", "check_against_measurements": "This method missed its check: for six elements, differences between mean shifts were 0.32 V off, where 0.25 was allowed and predicting no change gives 0.44. That supports a large change's direction, and not its size. The other quantities are unchecked. No measured shift was compared for Ce.", "limits": "There is no silicon channel, gate metal or fixed charge, and the layer was put at the interface by hand. The potentials have no explicit long-range electrostatics. PET-MAD's energies favour large dipoles more than r²SCAN's do, so it probably exaggerates differences between layers. The slab's free faces can set its gap. The melt's height is fixed by an assumed volume for each oxide, which the added thickness mostly repeats.", "note": "This is one small glass. Its step scatters from glass to glass by 0.6 to 1.2 V, depending on the layer, so only the mean of many is a prediction. A state's shares are as the DFT code divides it among the atoms, and another division would give other shares.", "zero_of_the_shifts": "The blank only adds HfO₂ to HfO₂, which should shift nothing, yet its vacuum step lies 0.26 ± 0.05 V from that of the stack with no layer, for an unknown cause. So the zero of these shifts is unsure by about that much, and those from the blank were mostly more negative than the measured ones.", "threshold_shift_of_all_cells_V": {"mean": -0.481, "standard_error": 0.057, "cells": 124, "mean_from_the_stack_with_no_layer": -0.22}, "r2SCAN": {"vacuum_step_hafnia_less_silica_eV": -2.5, "slab_gap_eV": 1.179, "highest_filled_state_shares": {"Si": 0.03, "O": 0.91, "Hf": 0.0, "Ce": 0.06}, "lowest_empty_state_shares": {"Si": 0.0, "O": 0.04, "Hf": 0.0, "Ce": 0.96}, "threshold_shift_V": 1.027, "largest_force_left_eV_per_angstrom": 0.121, "dopants": {"Ce": {"effective_coordination_number": 5.13, "oxygen_bond_angstrom": 2.236, "share_of_its_oxygens_on_Si": 0.44, "share_of_its_oxygens_on_Hf": 0.56}}, "Si_O_Si_bridges": 39, "oxygens_on_one_Si": 18, "O_O_bonds": 0}, "structure_from_the_learned_potentials": {"cell_angstrom": [10.5, 10.5, 30.0], "elements": "Si Si O O O O O Si O O Si O O O Si O O O Si O O Si Si O O O O Si O O O O Si O Si O Si O Si O O O O O Si O Si Si Si O O Si Si O O O O O O Si O O O O O Si O Si Si O Si O O O O Hf O Hf Hf Hf O O O O O O Hf Hf Hf O O O Hf Hf Hf O O O O O Hf O O O O Hf Hf O O Hf O Hf O O O Hf Hf O O O Hf Hf O O Hf O Hf Hf O Hf O Hf O O O O O O O O O O O O O Ce O O O O Ce O Ce O Ce Ce O O O O O Ce Ce O Ce O O O", "tags": "000111010100000011001001000110110001111011011111100000000101101100010110222122122112112112122112112122221111222212121212121111222122111111112222111111111111111111111111", "positions_angstrom": [[7.484, 8.54, 6.456], [7.099, 0.85, 6.444], [1.597, 6.34, 6.113], [4.61, 0.483, 12.787], [6.335, 6.688, 12.153], [8.031, 0.716, 11.875], [4.735, 9.194, 9.122], [0.509, 10.082, 13.539], [6.748, 2.186, 5.578], [10.299, 9.856, 12.112], [2.865, 2.581, 6.581], [6.34, 3.605, 7.688], [8.898, 7.745, 6.502], [1.711, 3.65, 6.144], [1.023, 4.974, 6.755], [5.766, 0.5, 7.344], [3.924, 4.734, 19.294], [6.559, 5.518, 14.562], [5.43, 6.338, 6.219], [4.28, 2.982, 5.941], [8.164, 2.463, 16.954], [6.027, 9.98, 8.594], [9.657, 0.68, 8.274], [10.258, 1.935, 11.448], [5.428, 6.012, 7.834], [2.886, 7.628, 8.07], [1.308, 4.886, 8.357], [5.338, 5.717, 11.279], [3.163, 2.254, 17.534], [9.919, 5.189, 6.563], [6.504, 0.366, 9.829], [1.635, 0.482, 18.724], [6.574, 5.019, 8.471], [10.076, 2.051, 9.069], [5.82, 3.424, 6.148], [1.792, 3.252, 10.287], [6.972, 9.064, 15.549], [9.714, 3.259, 15.144], [2.639, 7.25, 11.226], [6.456, 7.503, 5.79], [2.863, 1.145, 10.932], [10.09, 4.519, 10.171], [7.07, 8.876, 8.004], [2.532, 7.536, 12.8], [6.199, 6.901, 13.76], [6.257, 5.055, 10.074], [1.999, 1.124, 17.211], [3.125, 1.14, 12.57], [9.485, 0.463, 11.226], [3.097, 2.569, 8.18], [2.08, 8.963, 5.984], [1.762, 10.338, 6.815], [2.645, 7.499, 6.466], [8.332, 1.097, 7.464], [2.472, 10.2, 8.258], [7.482, 9.965, 5.644], [10.321, 6.966, 8.514], [2.549, 8.677, 10.447], [4.007, 6.961, 5.776], [0.511, 5.734, 9.488], [2.073, 0.061, 13.272], [2.395, 1.121, 6.06], [9.46, 10.327, 9.675], [4.658, 2.762, 10.298], [0.201, 0.15, 7.144], [9.241, 6.435, 7.393], [7.943, 5.784, 8.084], [0.193, 2.968, 10.251], [3.154, 8.936, 8.992], [1.389, 6.367, 10.664], [3.144, 2.432, 9.862], [5.884, 4.93, 5.492], [5.543, 4.184, 22.492], [5.546, 7.684, 22.485], [8.071, 0.69, 22.686], [0.136, 7.578, 20.316], [8.068, 7.688, 22.683], [4.287, 0.684, 24.069], [2.844, 9.201, 19.254], [9.536, 4.186, 24.081], [2.817, 7.681, 22.676], [3.965, 7.456, 19.001], [6.74, 7.736, 18.863], [0.296, 0.697, 22.488], [9.453, 7.56, 18.533], [1.354, 5.926, 20.896], [4.288, 4.182, 24.075], [5.392, 0.574, 20.32], [10.355, 4.123, 16.846], [5.577, 2.436, 24.449], [1.425, 7.723, 18.714], [0.292, 4.184, 22.498], [9.537, 7.687, 24.07], [9.442, 1.045, 16.138], [0.059, 4.316, 20.397], [3.137, 2.43, 24.504], [5.444, 2.71, 15.726], [9.358, 0.879, 18.648], [0.328, 9.438, 24.432], [4.305, 0.021, 18.598], [1.705, 9.434, 22.965], [0.294, 7.683, 22.487], [2.821, 0.687, 22.679], [3.138, 9.432, 24.49], [8.802, 5.41, 16.571], [0.127, 0.696, 20.298], [5.527, 4.084, 20.384], [9.387, 4.036, 18.677], [8.387, 5.942, 24.503], [9.54, 0.688, 24.073], [5.547, 0.694, 22.49], [1.701, 2.434, 22.978], [2.572, 7.734, 16.404], [5.576, 9.435, 24.437], [4.163, 9.399, 20.781], [6.953, 5.936, 22.974], [2.808, 3.084, 19.288], [8.068, 4.187, 22.695], [4.719, 4.683, 12.385], [3.138, 5.937, 24.501], [5.458, 7.797, 20.374], [6.955, 9.438, 22.973], [1.501, 2.514, 20.747], [9.492, 2.432, 20.604], [8.051, 2.427, 19.077], [6.772, 2.398, 20.82], [4.285, 7.681, 24.064], [1.7, 5.931, 22.977], [8.389, 9.437, 24.501], [2.762, 6.096, 17.715], [0.327, 5.939, 24.449], [6.953, 2.438, 22.98], [1.5, 9.414, 20.81], [9.544, 9.437, 20.357], [6.71, 9.48, 20.774], [4.298, 2.348, 20.404], [6.34, 5.934, 20.792], [0.961, 5.757, 16.565], [7.573, 0.092, 15.781], [7.842, 8.203, 16.613], [8.389, 2.436, 24.508], [5.576, 5.935, 24.441], [0.329, 2.434, 24.452], [2.817, 4.183, 22.692], [3.116, 2.552, 13.416], [7.931, 5.931, 18.5], [10.154, 0.644, 14.379], [3.596, 5.036, 16.289], [0.738, 8.75, 14.485], [7.059, 8.238, 14.147], [4.22, 4.225, 14.361], [10.082, 9.748, 16.909], [6.113, 1.555, 11.531], [4.051, 6.555, 10.747], [8.178, 9.438, 18.591], [7.59, 3.632, 14.954], [4.659, 7.075, 14.25], [9.321, 5.932, 20.445], [1.37, 4.404, 18.655], [0.69, 2.024, 16.848], [2.762, 0.147, 16.206], [3.208, 8.616, 14.576], [0.074, 7.791, 16.429], [5.369, 9.37, 15.838], [5.137, 0.932, 16.689], [6.715, 4.048, 18.788], [6.674, 0.853, 18.697], [6.732, 2.92, 13.292]]}, "structure_after_r2SCAN": {"cell_angstrom": [10.5, 10.5, 30.0], "elements": "Si Si O O O O O Si O O Si O O O Si O O O Si O O Si Si O O O O Si O O O O Si O Si O Si O Si O O O O O Si O Si Si Si O O Si Si O O O O O O Si O O O O O Si O Si Si O Si O O O O Hf O Hf Hf Hf O O O O O O Hf Hf Hf O O O Hf Hf Hf O O O O O Hf O O O O Hf Hf O O Hf O Hf O O O Hf Hf O O O Hf Hf O O Hf O Hf Hf O Hf O Hf O O O O O O O O O O O O O Ce O O O O Ce O Ce O Ce Ce O O O O O Ce Ce O Ce O O O", "tags": "000111010100000011001001000110110001111011011111100000000101101100010110222122122112112112122112112122221111222212121212121111222122111111112222111111111111111111111111", "positions_angstrom": [[7.484, 8.54, 6.456], [7.099, 0.85, 6.444], [1.597, 6.34, 6.113], [4.6, 0.074, 12.89], [6.261, 6.853, 11.851], [8.009, 0.795, 11.894], [4.735, 9.194, 9.122], [0.532, 9.925, 13.317], [6.748, 2.186, 5.578], [10.206, 9.735, 11.96], [2.865, 2.581, 6.581], [6.34, 3.605, 7.688], [8.898, 7.745, 6.502], [1.711, 3.65, 6.144], [1.023, 4.974, 6.755], [5.766, 0.5, 7.344], [4.028, 4.571, 18.95], [7.043, 5.531, 14.06], [5.43, 6.338, 6.219], [4.28, 2.982, 5.941], [8.609, 2.492, 16.492], [6.027, 9.98, 8.594], [9.657, 0.68, 8.274], [10.268, 1.877, 11.449], [5.428, 6.012, 7.834], [2.886, 7.628, 8.07], [1.308, 4.886, 8.357], [5.308, 5.762, 11.099], [3.363, 2.172, 17.046], [9.919, 5.189, 6.563], [6.562, 0.355, 9.804], [1.83, 0.464, 18.303], [6.574, 5.019, 8.471], [10.076, 2.051, 9.069], [5.82, 3.424, 6.148], [1.829, 3.105, 10.343], [7.157, 8.974, 15.235], [10.022, 3.573, 14.546], [2.668, 7.171, 11.106], [6.456, 7.503, 5.79], [3.197, 1.046, 10.854], [10.126, 4.472, 10.198], [7.07, 8.876, 8.004], [2.752, 7.349, 12.697], [6.405, 6.904, 13.462], [6.309, 5.012, 10.057], [2.191, 1.048, 16.76], [3.241, 0.899, 12.503], [9.419, 0.448, 11.19], [3.097, 2.569, 8.18], [2.08, 8.963, 5.984], [1.762, 10.338, 6.815], [2.645, 7.499, 6.466], [8.332, 1.097, 7.464], [2.472, 10.2, 8.258], [7.482, 9.965, 5.644], [10.321, 6.966, 8.514], [2.547, 8.653, 10.447], [4.007, 6.961, 5.776], [0.485, 5.717, 9.476], [2.066, -0.105, 13.018], [2.395, 1.121, 6.06], [9.391, 10.328, 9.647], [4.706, 2.867, 10.238], [0.201, 0.15, 7.144], [9.241, 6.435, 7.393], [7.943, 5.784, 8.084], [0.218, 2.919, 10.262], [3.154, 8.936, 8.992], [1.354, 6.341, 10.664], [3.22, 2.42, 9.827], [5.884, 4.93, 5.492], [5.681, 4.047, 22.064], [5.683, 7.547, 22.057], [8.208, 0.554, 22.258], [0.261, 7.448, 19.921], [8.206, 7.552, 22.255], [4.424, 0.547, 23.641], [2.99, 9.092, 18.818], [9.674, 4.05, 23.653], [2.954, 7.544, 22.248], [4.079, 7.321, 18.637], [6.839, 7.601, 18.44], [0.434, 0.56, 22.06], [9.546, 7.426, 18.203], [1.512, 5.799, 20.46], [4.426, 4.045, 23.647], [5.547, 0.447, 19.887], [10.499, 3.983, 16.45], [5.714, 2.299, 24.021], [1.537, 7.606, 18.341], [0.43, 4.047, 22.07], [9.674, 7.55, 23.642], [9.61, 0.806, 15.933], [0.218, 4.195, 19.99], [3.275, 2.293, 24.076], [5.803, 2.669, 15.497], [9.514, 0.766, 18.242], [0.466, 9.302, 24.004], [4.463, -0.086, 18.182], [1.843, 9.298, 22.537], [0.432, 7.546, 22.059], [2.958, 0.55, 22.251], [3.276, 9.295, 24.062], [9.026, 5.386, 16.24], [0.295, 0.582, 19.886], [5.662, 3.94, 19.955], [9.513, 3.951, 18.318], [8.525, 5.805, 24.075], [9.678, 0.551, 23.644], [5.685, 0.557, 22.062], [1.839, 2.297, 22.55], [2.712, 7.636, 16.12], [5.714, 9.298, 24.009], [4.306, 9.281, 20.349], [7.09, 5.8, 22.546], [2.946, 2.891, 18.861], [8.206, 4.051, 22.267], [4.69, 4.817, 12.267], [3.276, 5.8, 24.072], [5.583, 7.657, 19.958], [7.093, 9.302, 22.545], [1.654, 2.361, 20.346], [9.637, 2.299, 20.202], [8.231, 2.332, 18.672], [6.929, 2.263, 20.398], [4.423, 7.545, 23.636], [1.838, 5.794, 22.549], [8.527, 9.301, 24.073], [2.914, 5.963, 17.405], [0.465, 5.802, 24.021], [7.09, 2.301, 22.552], [1.655, 9.324, 20.372], [9.689, 9.334, 19.975], [6.863, 9.346, 20.333], [4.452, 2.192, 19.964], [6.479, 5.791, 20.35], [1.167, 5.6, 16.225], [7.723, 0.006, 15.521], [8.032, 8.073, 16.247], [8.527, 2.3, 24.08], [5.714, 5.799, 24.013], [0.466, 2.297, 24.024], [2.955, 4.046, 22.264], [3.356, 2.322, 13.301], [8.06, 5.793, 18.113], [10.28, 0.571, 14.156], [3.872, 4.977, 16.054], [0.739, 8.578, 14.208], [7.261, 8.268, 13.784], [4.45, 4.056, 14.157], [10.247, 9.549, 16.667], [6.005, 1.473, 11.452], [4.005, 6.476, 10.464], [8.294, 9.286, 18.26], [7.962, 3.612, 14.376], [4.968, 6.995, 14.2], [9.464, 5.797, 20.079], [1.509, 4.206, 18.265], [0.872, 1.925, 16.382], [2.907, 0.0, 15.807], [3.461, 8.555, 14.32], [0.21, 7.577, 16.092], [5.573, 9.261, 15.586], [5.35, 0.853, 16.291], [6.844, 3.889, 18.356], [6.846, 0.765, 18.25], [6.513, 2.966, 13.026]]}, "run_times": ["melt and quench of 2 cells with the learned potential PET-MAD, 64 runs (168 atoms): 2,114 to 5,692 s each on 4 vCPUs (AMD EPYC, Intel Xeon).", "r²SCAN relaxation, 128 runs (168 atoms): 595 to 18,327 s each on 16 vCPUs (AMD EPYC, Intel Xeon).", "HSE06 single point, 4 runs (168 atoms): 548 to 1,435 s each on 16 vCPUs (AMD EPYC, Intel Xeon)."]}